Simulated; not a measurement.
{"formula": "Sc2Se3", "space_group": "Fddd", "property": "electric field gradients and quadrupole couplings", "method": {"name": "r²SCAN", "program": "dft", "known_error": "In our tests on 74 crystals, 83 quadrupole couplings of various elements lay typically 10% from the measured ones, and within 25% four times in five, though small ones can be far off."}, "notes": ["The gradients are for atoms at rest. Vzz is the tensor's principal value of largest size. A coupling is the size of eQVzz/h, for the isotope's tabulated quadrupole moment Q (Stone, IAEA, INDC(NDS)-0833, 2021). A site's number counts its element's sites in the structure's order."], "structure": {"origin_choice": 2, "cell": {"a": 7.724, "b": 10.882, "c": 23.079}, "sites": [["Sc", "16g", 0.125, 0.125, 0.042], ["Sc", "16g", 0.125, 0.125, 0.3762], ["Se", "16e", 0.3703, 0.125, 0.125], ["Se", "32h", 0.1199, 0.3722, 0.2066]], "relaxed_in": "r²SCAN", "starting_structure": "a calculated one from the Materials Project"}, "values": {"sites": {"Sc1": {"Vzz_1e21_V_per_m2": -1.25, "asymmetry": 0.09, "Vzz_axis": "along b (towards a neighbouring Se)", "isotope": "45Sc", "quadrupole_coupling_size_MHz": 6.66, "highest_NQR_line_MHz": 1.43}, "Sc2": {"Vzz_1e21_V_per_m2": 1.18, "asymmetry": 0.04, "Vzz_axis": "along b (towards a neighbouring Se)", "isotope": "45Sc", "quadrupole_coupling_size_MHz": 6.27, "highest_NQR_line_MHz": 1.34}, "Se1": {"Vzz_1e21_V_per_m2": 3.98, "asymmetry": 0.42}, "Se2": {"Vzz_1e21_V_per_m2": 3.22, "asymmetry": 0.33}}}, "ground_state": {"method": "r²SCAN", "program": "dft", "energy_above_hull_meV_per_atom": 0, "magnetic_order": "none"}, "notes_on_the_results": {"notes": ["The remaining notes are on the crystal's structure and ground state.", "At its size, the gap in r²SCAN is typically 20 to 40% too narrow, by our tests, and can be under half the real one."]}, "run_times": {"this_property": ["r²SCAN single point with electric field gradients (20 atoms, 96 k-points): 7 s on 16 vCPUs (AMD EPYC)."]}}